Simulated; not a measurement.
{"material": "amorphous Si₀.₅Zn₀.₅O₀.₉₁N₀.₃₉ on Si", "family": "amorphous insulators on silicon, germanium and other cubic channels", "design": {"channel": "Si", "host": "Zn", "guest": "Si", "share": 0.5, "nitrogen": 0.3}, "what": "one cell of amorphous Si₀.₅Zn₀.₅O₀.₉₁N₀.₃₉", "formula": "Zn28N22O51Si28", "method": "Quenched from the melt with the learned potential PET-MAD, which also gave the vibrations, and relaxed with its cell in r²SCAN (our DFT code). The gap with vibrations is from one snapshot, so its difference from the gap at rest is noisy. A gap is at Γ. It passes over one filled level for every 20 anions, and up to as many empty ones that are spread over fewer than ten atoms. The optical permittivity is from r²SCAN in VASP.", "check_against_measurements": {"summary": "This method failed its check, against internal photoemission from one group on 12 channels and photoemission from seven groups on silicon. Between channels, a change in the insulator's conduction edge over the channel's valence edge was 0.68 eV off (root mean square), where 0.5 was allowed and predicting no change gives 0.70. A change of insulator was 0.69 eV off for electrons, against 0.64, and 0.87 for holes, against 0.92. Without silica, both were about twice as far off as predicting no change. Against internal photoemission, the conduction edges of insulators other than silica lay 0.5 eV too low on silicon, on average, and 0.5 eV too high on germanium. Barriers for holes were 0.7 eV too high on average, and Al₂O₃'s and HfO₂'s on silicon 0.9 to 2.3 eV too high. Nine of the alloy channels weren't compared, SiGe among them. The channel's gap, which the barrier for electrons subtracts, is unchecked, as are the density, the permittivity and the bonds.", "properties": {}}, "caveats": ["By our own rule, a cell is partly crystallised if its cations' strongest Bragg peak is over half a perfect crystal's. Glassy ones have 0.15 to 0.4 of it, and some lie between.", "The hybrid's gaps of these glasses can miss those of real films by about 2 eV either way. Silica's is 9.9 eV against a measured 8.9 (Afanas'ev and Stesmans, 2000)."], "quench_ps": 14.1, "partly_crystallised": false, "density_g_cm3": 3.597, "optical_permittivity_zz": 3.246, "gap_ev": {"r2scan": 2.577, "hse06": 3.625, "dielectric_dependent_pbe0": 4.87, "dielectric_dependent_pbe0_with_vibrations": 4.536}, "cations": {"Si": {"anions_around": 4.036, "median_bond_angstrom": 1.649}, "Zn": {"anions_around": 3.286, "median_bond_angstrom": 1.956}}, "largest_force_left_ev_angstrom": 0.031, "structure_from_learned_potential": {"lattice_angstrom": [[11.985, 0.0, 0.0], [0.0, 11.985, 0.0], [0.0, 0.0, 11.985]], "sites_fractional": [["O", 0.3273, 0.6125, 0.1432], ["O", 0.1637, 0.6372, 0.7525], ["N", 0.2774, 0.1952, 0.7565], ["Zn", 0.7353, 0.8133, 0.9714], ["N", 0.7076, 0.8407, 0.8152], ["Zn", 0.0213, 0.5648, 0.0555], ["N", 0.7767, 0.8102, 0.5902], ["N", 0.7392, 0.1038, 0.8543], ["Zn", 0.9464, 0.8405, 0.0554], ["O", 0.6279, 0.667, 0.6631], ["O", 0.2381, 0.3866, 0.4069], ["N", 0.2693, 0.985, 0.1607], ["O", 0.3018, 0.8814, 0.7296], ["N", 0.9412, 0.5658, 0.1955], ["Zn", 0.9178, 0.2422, 0.1538], ["O", 0.2065, 0.5559, 0.5483], ["O", 0.0762, 0.9297, 0.083], ["Si", 0.9897, 0.3718, 0.865], ["O", 0.6357, 0.0562, 0.1136], ["Zn", 0.6507, 0.8066, 0.4892], ["Zn", 0.6626, 0.1485, 0.7223], ["Si", 0.7963, 0.2098, 0.9336], ["O", 0.5856, 0.4924, 0.8709], ["Zn", 0.3912, 0.8936, 0.3476], ["Si", 0.2746, 0.6803, 0.2491], ["Si", 0.6326, 0.2739, 0.4726], ["Zn", 0.8915, 0.7056, 0.5159], ["Zn", 0.5678, 0.9232, 0.7847], ["Si", 0.9074, 0.5504, 0.6854], ["O", 0.4263, 0.0396, 0.3186], ["N", 0.5808, 0.6858, 0.4117], ["Si", 0.589, 0.3823, 0.9514], ["Si", 0.8155, 0.4583, 0.4734], ["Si", 0.1521, 0.6632, 0.8844], ["O", 0.2689, 0.9893, 0.9121], ["Zn", 0.1638, 0.0588, 0.0339], ["O", 0.3921, 0.5358, 0.9426], ["Zn", 0.3465, 0.2644, 0.0312], ["Zn", 0.8666, 0.6468, 0.9024], ["Si", 0.2459, 0.8912, 0.6039], ["O", 0.9007, 0.2702, 0.8712], ["N", 0.8285, 0.1595, 0.0651], ["O", 0.9196, 0.4298, 0.39], ["Zn", 0.6189, 0.064, 0.9551], ["N", 0.4854, 0.3017, 0.4807], ["Si", 0.3016, 0.5279, 0.0404], ["Zn", 0.4829, 0.1976, 0.6002], ["N", 0.832, 0.708, 0.0429], ["Zn", 0.3756, 0.3209, 0.7833], ["Si", 0.6609, 0.4048, 0.2022], ["Si", 0.4444, 0.6649, 0.4305], ["O", 0.5191, 0.8479, 0.6517], ["O", 0.2368, 0.7663, 0.9131], ["N", 0.9258, 0.9687, 0.6822], ["Zn", 0.3823, 0.0681, 0.7918], ["Zn", 0.1043, 0.3059, 0.3609], ["Si", 0.1605, 0.2059, 0.8436], ["O", 0.3355, 0.9394, 0.5152], ["Si", 0.8641, 0.6857, 0.1815], ["Si", 0.2532, 0.5182, 0.4286], ["N", 0.9967, 0.6191, 0.5992], ["O", 0.6352, 0.5169, 0.2727], ["O", 0.6094, 0.425, 0.0785], ["O", 0.6129, 0.9533, 0.4299], ["O", 0.6567, 0.2492, 0.6038], ["Zn", 0.9257, 0.9294, 0.3024], ["N", 0.0975, 0.9459, 0.317], ["O", 0.7521, 0.7, 0.259], ["O", 0.7997, 0.3872, 0.2054], ["Zn", 0.4489, 0.435, 0.5722], ["Si", 0.7713, 0.043, 0.1328], ["Si", 0.4633, 0.5379, 0.8256], ["Zn", 0.5532, 0.1749, 0.1854], ["O", 0.1857, 0.5663, 0.9765], ["N", 0.1705, 0.7793, 0.5661], ["O", 0.6626, 0.1625, 0.4014], ["O", 0.2611, 0.1803, 0.2989], ["Zn", 0.1439, 0.0781, 0.3859], ["O", 0.393, 0.5335, 0.4278], ["O", 0.1521, 0.9985, 0.6226], ["Si", 0.3394, 0.0908, 0.2273], ["O", 0.028, 0.6844, 0.9328], ["Zn", 0.1229, 0.3291, 0.0837], ["O", 0.6972, 0.3045, 0.9281], ["O", 0.5957, 0.3034, 0.2575], ["Zn", 0.1048, 0.8389, 0.436], ["O", 0.7801, 0.5863, 0.4358], ["O", 0.2763, 0.4038, 0.086], ["O", 0.4202, 0.6847, 0.5646], ["Zn", 0.1995, 0.1833, 0.6147], ["N", 0.4109, 0.1489, 0.1198], ["Si", 0.6806, 0.6216, 0.3416], ["O", 0.01, 0.4148, 0.9913], ["N", 0.8255, 0.6422, 0.7541], ["Si", 0.865, 0.9214, 0.5644], ["N", 0.7948, 0.0224, 0.2738], ["O", 0.4746, 0.3083, 0.9288], ["Si", 0.7359, 0.7402, 0.7119], ["Zn", 0.3618, 0.2793, 0.3823], ["O", 0.4571, 0.6702, 0.7872], ["N", 0.0239, 0.3353, 0.2222], ["O", 0.8079, 0.9386, 0.0527], ["O", 0.4877, 0.9899, 0.9107], ["N", 0.1823, 0.2076, 0.9843], ["O", 0.9407, 0.8607, 0.4646], ["O", 0.1215, 0.1969, 0.4832], ["O", 0.7117, 0.3794, 0.4425], ["Si", 0.5012, 0.7152, 0.6676], ["Si", 0.9229, 0.4388, 0.2508], ["O", 0.2034, 0.5904, 0.3253], ["Si", 0.1569, 0.9037, 0.1926], ["Si", 0.1329, 0.6503, 0.6172], ["O", 0.1026, 0.324, 0.8071], ["Si", 0.0551, 0.9945, 0.7245], ["O", 0.9425, 0.7911, 0.2179], ["N", 0.3671, 0.7405, 0.3382], ["N", 0.4157, 0.4567, 0.7213], ["Zn", 0.8113, 0.971, 0.7963], ["O", 0.073, 0.1096, 0.7949], ["O", 0.9566, 0.4765, 0.7885], ["Zn", 0.3878, 0.0033, 0.0358], ["N", 0.5114, 0.0737, 0.6879], ["Zn", 0.4936, 0.9795, 0.5518], ["Si", 0.2274, 0.8811, 0.8451], ["O", 0.8041, 0.0253, 0.5007], ["O", 0.0973, 0.8949, 0.8086], ["Si", 0.7174, 0.0387, 0.3945], ["O", 0.1881, 0.7709, 0.1976], ["O", 0.8431, 0.4588, 0.6038]]}, "structure_after_r2scan": {"lattice_angstrom": [[12.176, -0.112, -0.029], [-0.112, 12.266, 0.017], [-0.029, 0.017, 11.563]], "sites_fractional": [["O", 0.3283, 0.6186, 0.1359], ["O", 0.1669, 0.6389, 0.7489], ["N", 0.277, 0.1936, 0.7575], ["Zn", 0.7389, 0.8146, 0.9807], ["N", 0.7096, 0.8396, 0.8208], ["Zn", 0.0223, 0.5551, 0.055], ["N", 0.7774, 0.8122, 0.5903], ["N", 0.7331, 0.1113, 0.8441], ["Zn", 0.9477, 0.8515, 0.064], ["O", 0.6265, 0.6754, 0.6628], ["O", 0.232, 0.3924, 0.4022], ["N", 0.2739, 0.9875, 0.1631], ["O", 0.2927, 0.8728, 0.7319], ["N", 0.9412, 0.5663, 0.1966], ["Zn", 0.9213, 0.2485, 0.1482], ["O", 0.201, 0.5582, 0.5434], ["O", 0.0825, 0.9307, 0.0769], ["Si", 0.9923, 0.371, 0.8603], ["O", 0.6402, 0.0651, 0.1119], ["Zn", 0.6525, 0.8021, 0.484], ["Zn", 0.6571, 0.1468, 0.7027], ["Si", 0.7964, 0.2135, 0.9237], ["O", 0.5868, 0.4833, 0.8703], ["Zn", 0.3857, 0.8931, 0.3545], ["Si", 0.2758, 0.6857, 0.2437], ["Si", 0.6242, 0.2748, 0.4352], ["Zn", 0.8943, 0.7163, 0.5233], ["Zn", 0.568, 0.9095, 0.8067], ["Si", 0.9063, 0.5523, 0.6877], ["O", 0.4243, 0.0391, 0.3311], ["N", 0.5804, 0.6819, 0.4065], ["Si", 0.5908, 0.3725, 0.9484], ["Si", 0.8114, 0.4583, 0.4772], ["Si", 0.1566, 0.6584, 0.8856], ["O", 0.2716, 0.9869, 0.9142], ["Zn", 0.1713, 0.0616, 0.0337], ["O", 0.3995, 0.5192, 0.9465], ["Zn", 0.3516, 0.2647, 0.0389], ["Zn", 0.8759, 0.6601, 0.904], ["Si", 0.2381, 0.8868, 0.6033], ["O", 0.8997, 0.2744, 0.8602], ["N", 0.8312, 0.1641, 0.0598], ["O", 0.918, 0.4341, 0.3964], ["Zn", 0.6099, 0.089, 0.9502], ["N", 0.4799, 0.3046, 0.4597], ["Si", 0.305, 0.5232, 0.0413], ["Zn", 0.4791, 0.1963, 0.5789], ["N", 0.8427, 0.7206, 0.048], ["Zn", 0.3803, 0.314, 0.7769], ["Si", 0.6667, 0.4036, 0.2072], ["Si", 0.4451, 0.6648, 0.426], ["O", 0.5094, 0.8471, 0.6686], ["O", 0.2319, 0.7653, 0.9209], ["N", 0.9235, 0.9713, 0.6916], ["Zn", 0.3805, 0.0676, 0.7887], ["Zn", 0.0941, 0.3111, 0.3717], ["Si", 0.1618, 0.2071, 0.8451], ["O", 0.3306, 0.9344, 0.5161], ["Si", 0.8728, 0.6876, 0.1889], ["Si", 0.2516, 0.5216, 0.4223], ["N", 0.9937, 0.6207, 0.5971], ["O", 0.64, 0.5186, 0.2656], ["O", 0.6048, 0.4041, 0.084], ["O", 0.6114, 0.945, 0.4294], ["O", 0.6459, 0.238, 0.5735], ["Zn", 0.9262, 0.9345, 0.3029], ["N", 0.0965, 0.9515, 0.3138], ["O", 0.759, 0.6991, 0.2637], ["O", 0.8016, 0.389, 0.2034], ["Zn", 0.4528, 0.4267, 0.5624], ["Si", 0.7736, 0.0489, 0.1284], ["Si", 0.4667, 0.528, 0.8244], ["Zn", 0.5588, 0.1626, 0.2131], ["O", 0.1944, 0.5571, 0.9688], ["N", 0.164, 0.7776, 0.559], ["O", 0.6481, 0.148, 0.3794], ["O", 0.2581, 0.1762, 0.3009], ["Zn", 0.1404, 0.0822, 0.3838], ["O", 0.3889, 0.5376, 0.4213], ["O", 0.148, 0.9922, 0.6231], ["Si", 0.342, 0.0914, 0.2357], ["O", 0.0341, 0.6697, 0.9355], ["Zn", 0.1292, 0.3293, 0.0899], ["O", 0.7018, 0.3071, 0.9229], ["O", 0.6068, 0.3056, 0.2784], ["Zn", 0.0957, 0.8401, 0.4295], ["O", 0.7746, 0.5825, 0.442], ["O", 0.2808, 0.4037, 0.0963], ["O", 0.4229, 0.6862, 0.5641], ["Zn", 0.199, 0.182, 0.6144], ["N", 0.4189, 0.1533, 0.1316], ["Si", 0.6825, 0.6198, 0.3422], ["O", 0.0146, 0.4072, 0.9932], ["N", 0.8242, 0.6433, 0.7548], ["Si", 0.861, 0.9273, 0.5697], ["N", 0.7959, 0.0197, 0.2733], ["O", 0.4809, 0.2949, 0.9248], ["Si", 0.7363, 0.7412, 0.7146], ["Zn", 0.3499, 0.2896, 0.3702], ["O", 0.4608, 0.6591, 0.793], ["N", 0.0215, 0.3411, 0.2258], ["O", 0.8132, 0.948, 0.0457], ["O", 0.489, 0.9959, 0.9128], ["N", 0.1886, 0.2105, 0.9901], ["O", 0.9389, 0.8738, 0.4687], ["O", 0.114, 0.1971, 0.4852], ["O", 0.7147, 0.3772, 0.4386], ["Si", 0.5004, 0.7156, 0.6729], ["Si", 0.923, 0.4412, 0.2534], ["O", 0.2036, 0.5937, 0.3162], ["Si", 0.1611, 0.9067, 0.1912], ["Si", 0.1297, 0.651, 0.6116], ["O", 0.1018, 0.3196, 0.8035], ["Si", 0.054, 0.9933, 0.7301], ["O", 0.9504, 0.7896, 0.2335], ["N", 0.3697, 0.7424, 0.3344], ["N", 0.4185, 0.4505, 0.7153], ["Zn", 0.8066, 0.9762, 0.808], ["O", 0.0766, 0.1077, 0.7997], ["O", 0.9632, 0.48, 0.7898], ["Zn", 0.3928, 0.0069, 0.0415], ["N", 0.5019, 0.081, 0.68], ["Zn", 0.4895, 0.9731, 0.5573], ["Si", 0.2229, 0.879, 0.852], ["O", 0.7933, 0.0269, 0.5084], ["O", 0.0941, 0.8961, 0.8181], ["Si", 0.7122, 0.0324, 0.3932], ["O", 0.1918, 0.7774, 0.1963], ["O", 0.8387, 0.4588, 0.6122]]}, "run_times": ["r²SCAN and HSE06 on the channel's crystal in our DFT code (8 atoms): 26 s on 16 vCPUs (Intel Xeon).", "melt, quench and vibrations of the glass with PET-MAD, 6 runs (129 atoms): 1,399 to 3,951 s each on 4 vCPUs (AMD EPYC, Intel Xeon).", "r²SCAN relaxation of the glass in our DFT code, 6 runs (129 atoms): 136 to 1,018 s each on 16 vCPUs (Intel Xeon).", "levels of the glass in our DFT code, once with HSE06 and twice with dielectric-dependent PBE0, 6 runs (129 atoms): 317 to 816 s each on 16 vCPUs (AMD EPYC, Intel Xeon).", "melt and quench of the insulator on the channel with PET-MAD, 10 runs (254 atoms): 746 to 2,133 s each on 16 vCPUs (AMD EPYC, Intel Xeon).", "r²SCAN relaxation of the stack in our DFT code, 10 runs (254 atoms): 187 to 436 s each on 16 vCPUs (AMD EPYC, Intel Xeon)."]}